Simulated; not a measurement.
{"formula": "CsVO3", "space_group": "Pbcm", "property": "Bader charges", "method": {"name": "r²SCAN, with Bader's analysis of the density", "program": "our DFT code", "known_error": "In our tests on over 100 crystals, our DFT code's and VASP's mean charges of an element differed by 0.01 e in the median, and by about 0.3 e at most, in perchlorates, where our DFT code's match a calculation with all the electrons."}, "notes": ["Sites are numbered by element in the order of the structure's list, and are given only where an element's atoms differ by 0.05 e or more.", "A Bader charge is not an oxidation state: in a salt it's usually smaller, and in an alloy it also counts how the atoms share the space.", "Our own script averages the atoms' charges, and gives any maximum of the density on a bond between two like atoms of a non-metal or metalloid to those atoms.", "The remaining notes are on the crystal's structure and ground state.", "In a chromate or an alkali metal's vanadate, the gap in r²SCAN can be too wide, as four were by 15 to 23% in our tests."], "caution": "The crystal's structure or ground state is in some doubt; see the notes after the results.", "structure": {"cell": {"a": 5.458, "b": 12.305, "c": 5.783}, "sites": [["Cs", "4d", 0.0859, 0.0977, 0.25], ["V", "4d", 0.4494, 0.8279, 0.25], ["O", "4c", 0.4588, 0.25, 0], ["O", "4d", 0.1514, 0.8471, 0.25], ["O", "4d", 0.4102, 0.4451, 0.25]], "relaxed_in": "r²SCAN", "starting_structure": "a measured one from the Crystallography Open Database"}, "values": {"mean_charges_e": {"Cs": 0.9, "V": 2.23, "O": -1.04}, "charges_of_unlike_sites_e": {"O1": -1.16, "O2": -1.0, "O3": -0.96}, "mean_basin_volumes_Å3": {"Cs": 34.2, "V": 7.9, "O": 18.4}}, "ground_state": {"method": "r²SCAN", "program": "our DFT code", "energy_above_hull_meV_per_atom": 0, "magnetic_order": "none"}, "notes_on_the_results": {"notes": ["The remaining notes are on the crystal's structure and ground state.", "Learned potentials relaxed some other structures of this formula and put them higher, and DFT didn't calculate them, so one may still be lower."]}, "run_times": {"this_property": ["Our DFT code, r²SCAN single point with Bader charges (20 atoms, 100 k-points): 27 s on 4 vCPUs (AMD EPYC)."]}}